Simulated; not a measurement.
{"formula": "Lu2Cu(SO4)2(TeO3)2", "space_group": "P-1", "property": "effective masses", "method": {"name": "r²SCAN without spin–orbit coupling or phonons, as the bare bands' conductivity masses, averaged over each edge's carriers at 300 K", "program": "The DFT code and BoltzTraP2 26.3.1", "known_error": "We have no test on magnets or on bands as narrow as its electrons' and holes', whose masses depend strongly on the functional, and whose real carriers often hop as small polarons."}, "notes": ["A carrier's mass is the harmonic mean over directions.", "The distance to the next band is the least at one k-point, among the states within 0.1 eV of the edge.", "r²SCAN puts lutetium's filled 4f level too high, so it may form the valence top here or mix into it, where a real crystal's doesn't.", "The moments are held in their order, which a real crystal may have lost at 300 K. Another order, even of nearly the same energy, can halve or double a heavy mass.", "Values are capped at 50 mₑ. A heavier mass is only rough, and the interpolation's noise can make it far too light.", "The remaining notes are on the crystal's structure and ground state.", "r²SCAN can choose the wrong magnetic order, or give one to a crystal that really has none."], "caution": "Some of these results are doubtful; see the notes after them.", "structure": {"cell": {"a": 5.331, "b": 8.102, "c": 8.128, "alpha": 114.96, "beta": 105.7, "gamma": 96.92}, "sites": [["Lu", "2i", 0.3269, 0.2666, 0.4659], ["Cu", "1a", 0, 0, 0], ["Te", "2i", 0.3738, 0.7365, 0.859], ["S", "2i", 0.0924, 0.7719, 0.2717], ["O", "2i", 0.0348, 0.2549, 0.9246], ["O", "2i", 0.0584, 0.8061, 0.773], ["O", "2i", 0.1079, 0.321, 0.6759], ["O", "2i", 0.1992, 0.9745, 0.416], ["O", "2i", 0.3213, 0.6844, 0.2818], ["O", "2i", 0.3724, 0.5773, 0.6103], ["O", "2i", 0.3851, 0.0742, 0.1499]], "relaxed_in": "r²SCAN", "starting_structure": "a measured one from the Crystallography Open Database"}, "values": {"electron_mass_mₑ": "over 50", "electron_masses_by_direction_mₑ": {"at 17° from [1−1−1]": "over 50", "at 12° from [111]": "over 50", "at 4° from [01−1]": "over 50"}, "electron_density_of_states_mass_mₑ": 18, "effective_density_of_conduction_states_at_300_K_per_cm3": 1.8e+21, "distance_to_the_next_conduction_band_of_its_spin_eV": 2.03, "hole_mass_mₑ": 30, "hole_masses_by_direction_mₑ": {"at 4° from c": 12, "at 21° from a": "over 50", "at 18° from the normal to the ac plane": "over 50"}, "hole_density_of_states_mass_mₑ": 13, "effective_density_of_valence_states_at_300_K_per_cm3": 1.1e+21, "distance_to_the_next_valence_band_of_its_spin_eV": 0.27}, "ground_state": {"method": "r²SCAN", "program": "dft", "energy_above_hull_meV_per_atom": 0, "magnetic_order": "antiferromagnetic"}, "notes_on_the_results": {"notes": ["Electrons: 66 mₑ at 17° from [1−1−1], 160 at 12° from [111] and 2000 at 4° from [01−1], with a harmonic mean of 140. Their density-of-states mass, with all bands and valleys, is 17.5 mₑ. At the edge's own wavevector, the next band of its spin lies 2.32 eV higher. Among the states within 0.1 eV of the edge, that vertical distance falls to about 2.03 eV.", "Holes: 11.5 mₑ at 4° from c, 110 at 21° from a and 210 at 18° from the normal to the ac plane, with a harmonic mean of 29.8. Their density-of-states mass, with all bands and valleys, is 12.7 mₑ. At the edge's own wavevector, the next band of its spin lies 0.36 eV lower. Among the states within 0.1 eV of the edge, that vertical distance falls to about 0.27 eV.", "The gap of these bands, 1.71 eV, is well under HSE06's, 4.38, but HSE06 can overstate the gaps of such compounds, so either may be the nearer.", "The magnetic cell is twice as large as the crystal's primitive cell. That folds the bands, so the next band can be the same one, brought from another wavevector.", "The remaining notes are on the crystal's structure and ground state.", "Without a U, the gap in r²SCAN of a compound with moments on an open d shell can be several times too narrow."]}, "run_times": {"this_property": ["r²SCAN single point with band energies, 6 runs (42 atoms, 80 k-points, spin-polarised): from 74 s (bands at 51 k-points) to 2.8 min (bands at 160 k-points) on 16 vCPUs (AMD EPYC), summing to 13 min.", "BoltzTraP2, band interpolation and Boltzmann transport (42 atoms, 6 bands, 72 irreducible k-points): 2 s on 4 vCPUs (AMD EPYC).", "Together these used 3.5 vCPU-hours."]}}